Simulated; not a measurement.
{"formula": "SrAu4Si", "space_group": "Cmcm", "property": "plasma frequency and Fermi velocity", "method": {"name": "r²SCAN", "program": "The DFT code and BoltzTraP2 26.3.1", "known_error": "In our tests on 28 metals, its plasma frequencies missed the measured ones by 13% in the median and were mostly too high, most of all in the magnets Fe and FeSn, at 1.7 and 2.6 times the measured."}, "notes": ["BoltzTraP2 interpolated the bands from 362 irreducible k-points. The sums over the Fermi surface are at 300 K, without spin–orbit coupling. The plasma frequency is Drude's, unscreened. All electrons are taken to have one mean free path λ, which isn't calculated. Correlations that make electrons heavier are left out."], "values": {"plasma_frequency_eV": 3.55, "rms_fermi_velocity_1e5_m_per_s": 5.76, "resistivity_times_mean_free_path_1e-16_ohm_m2": 25.0, "lowest_plasma_frequency_eV": 2.63, "highest_plasma_frequency_eV": 4.61, "resistivity_times_mean_free_path_along_best_axis_1e-16_ohm_m2": 16.2, "resistivity_times_mean_free_path_along_worst_axis_1e-16_ohm_m2": 40.9}, "structure": {"cell": {"a": 4.508, "b": 20.169, "c": 5.689}, "sites": [["Sr", "4c", 0, 0.3787, 0.25], ["Au", "4a", 0, 0, 0], ["Au", "4c", 0, 0.5549, 0.25], ["Au", "8f", 0, 0.2078, 0.5027], ["Si", "4c", 0, 0.1086, 0.25]], "relaxed_in": "r²SCAN", "starting_structure": "a calculated one from the Alexandria database"}, "ground_state": {"method": "r²SCAN", "program": "dft", "energy_above_hull_meV_per_atom": 61, "magnetic_order": "none"}, "notes_on_the_results": {"notes": ["The plasma frequency is 4.61 eV along a, 3.08 along c and 2.63 along b, with a root mean square of 3.55. On their own k-mesh, these sums have 0.31 states per eV and atom at the Fermi level.", "The resistivity times λ is 16.2 × 10⁻¹⁶ Ω m² along a, 29.7 along c and 40.9 along b, with a harmonic mean of 25.0."]}, "run_times": {"this_property": ["r²SCAN single point with band energies, 5 runs (12 atoms, 216 k-points): from 8 s (bands at 56 k-points) to 29 s (bands at 168 k-points) on 16 vCPUs, summing to 96 s.", "BoltzTraP2, band interpolation and Boltzmann transport, 3 runs (12 atoms): from 4 s (6 bands, 56 irreducible k-points) to 8 s (7 bands, 168 irreducible k-points) on 4 vCPUs (Intel Xeon), summing to 18 s.", "Together these used 27 vCPU-minutes."]}}